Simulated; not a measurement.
{"formula": "Sc2MgGa2", "space_group": "P4/mbm", "property": "core-level binding energy in X-ray photoemission", "of": {"line": "Mg 2p3/2"}, "method": {"name": "HSE06 without the valence electrons' spin–orbit coupling, with a core electron lifted to the Fermi level on one atom in a supercell of 40 atoms, and the valence electrons relaxed (ΔSCF)", "program": "dft", "known_error": "In our tests without moments, this calculation in HSE06 missed 25 measured lines of B to Ti by 0.45 eV on average, mostly on the low side."}, "notes": ["The energies are the calculation's own, with no measured line to set their scale. In the supercell, the DFT code's search for a lower state of the electrons was off. Satellites, vibrations and surfaces are left out."], "structure": {"cell": {"a": 7.135, "c": 3.907}, "sites": [["Sc", "4g", 0.1732, 0.6732, 0], ["Mg", "2b", 0, 0, 0.5], ["Ga", "4h", 0.3754, 0.8754, 0.5]], "relaxed_in": "r²SCAN", "starting_structure": "a measured one from the Crystallography Open Database"}, "values": {"binding_energy_from_the_fermi_level_eV": 49.06, "counted_from": "the Fermi level"}, "ground_state": {"method": "r²SCAN", "program": "dft", "energy_above_hull_meV_per_atom": 0, "magnetic_order": "none"}, "notes_on_the_results": {"notes": ["The same calculation in plain r²SCAN gives 50.42 eV. Part of that difference is the core's own, and alike in all of the element's crystals."]}, "run_times": {"this_property": ["HSE06 single point (10 atoms, 108 k-points): 25 s on 16 vCPUs (AMD EPYC).", "HSE06 ΔSCF core-level binding energy from a ground state and a spin-polarised core-hole run (40 atoms, 3×3×3 k-mesh): 16 min on 32 vCPUs (AMD EPYC).", "r²SCAN single point (10 atoms, 108 k-points): 8 s on 4 vCPUs (AMD EPYC).", "r²SCAN ΔSCF core-level binding energy from a ground state and a spin-polarised core-hole run (40 atoms, 3×3×3 k-mesh): 55 s on 16 vCPUs (AMD EPYC).", "Together these used 9.0 vCPU-hours."]}}